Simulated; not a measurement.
{"formula": "Zr2Au", "space_group": "I4/mmm", "property": "a calculation that gave no result", "of": {"calculation": "a search for hops corrected by DFT", "settings": {"ion": "Zr", "by": "interstitial", "directions": 1}}, "method": {"name": "a search for hops corrected by DFT, for the crystal as relaxed in r²SCAN", "program": "UPET 0.3.1, and the DFT code"}, "caution": "The crystal's structure or ground state is in some doubt; see the notes after the results.", "structure": {"cell": {"a": 3.297, "c": 11.667}, "sites": [["Zr", "4e", 0, 0, 0.3402], ["Au", "2a", 0, 0, 0]], "relaxed_in": "r²SCAN", "starting_structure": "a measured one from the Crystallography Open Database"}, "ground_state": {"method": "r²SCAN", "program": "dft", "energy_above_hull_meV_per_atom": 0, "magnetic_order": "none"}, "notes_on_the_results": {"notes": ["No barrier is given for interstitial Zr, since DFT didn't settle the saddle in 10 steps from the learned potential's structure. The search ran in the learned potential PET-MAD, in a supercell of 54 atoms that repeats every 9.9 Å, with the crystal's lattice held. The interstitial is neutral, since the crystal is a metal. In PET-MAD the perfect supercell is slightly unstable: relaxed from small random shifts, its atoms end up to 0.20 Å from their sites, and its energy falls by 1.2 meV per atom, or 0.06 eV in all. The hops are those of the distorted supercell, with one of each kind standing for the rest. As the potential relaxes it in this supercell, without DFT, the interstitial can rest in several forms. Form A is at (0.00, 0.50, 0.39), with 2 Zr at 2.37 to 2.51 Å and 2 Au at 2.68 Å. Form B, which is as low, is a pair of Zr atoms 2.44 Å apart that share one Zr site. Form C, which is 0.08 eV higher, is a pair of Zr atoms 2.38 Å apart that share one Zr site. Form D, which is 0.27 eV higher, is a pair of Zr atoms 2.36 Å apart that share one Zr site. In r²SCAN, form A is the lowest, and form B is 0.02 eV higher and form C is 0.26 eV higher. Energies are counted from the interstitial's lowest form, and the potential's values, in the same supercell, are in brackets. Those values, all of the potential's other figures below and the lengths of the hops come from structures that the potential relaxed and DFT didn't. The interstitial's hops calculated in r²SCAN are one from form B to form B, in which 2 atoms move together, by 1.35 and 1.35 Å, with its saddle at 0.33 eV (0.12); one from form A to form B, of 0.96 Å in the bc plane, at 0.36 eV (0.03). DFT's steps broke off before they had settled the saddle at 0.36 eV and the saddle at 0.33 eV, so each of those energies is only the last step's, and is no result. The potential's own energies, on structures that it relaxed and DFT didn't, give 0.12 eV in this supercell. Taken as they stand, DFT's give a path along a, or along a like direction in a separate row at 0.36 eV. That figure comes from a run that broke down, so it is no result. In the supercell the potential has 0.12 eV for the saddle that limits its own easiest path, and on the same structures, with no atom moved, a second potential, PET-OMat, has 0.27 eV.", "The remaining notes are on the crystal's structure and ground state.", "Learned potentials relaxed some other structures of this formula and put them higher, and DFT didn't calculate them, so one may still be lower."]}, "run_times": {"this_calculation": ["The learned potential PET-MAD, relaxations and nudged elastic bands for an interstitial's hops, then single points of the smaller cell in PET-OMat (55 atoms, at least 23 paths, minima and saddles relaxed again with 217 atoms): 13 min on 16 vCPUs (AMD EPYC).", "The learned potential PET-MAD, finite-difference Hessian to precondition DFT's steps, 5 runs (55 atoms): 54 to 58 s each on 4 vCPUs (AMD EPYC), summing to 4.6 min.", "r²SCAN single point, 31 runs (55 atoms, 54 k-points): 73 s to 2.9 min each on 16 vCPUs, summing to 63 min.", "Together these used 21 vCPU-hours."]}}